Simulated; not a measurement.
{"formula": "C12H12N2O8S", "space_group": "P-1", "property": "electric field gradients and quadrupole couplings", "method": {"name": "r²SCAN+rVV10", "program": "dft", "known_error": "In our tests on 74 crystals, 83 quadrupole couplings of various elements lay typically 10% from the measured ones, and within 25% four times in five, though small ones can be far off."}, "notes": ["The gradients are for atoms at rest. Vzz is the tensor's principal value of largest size. A coupling is the size of eQVzz/h, for the isotope's tabulated quadrupole moment Q (Stone, IAEA, INDC(NDS)-0833, 2021). A site's number counts its element's sites in the structure's order.", "Our tests had no ²H, and no ¹⁴N in a molecule. Where water or a CH₃, NH₃ or NH₄ group turns, a measured coupling is an average, and can be far smaller.", "The remaining notes are on the crystal's structure and ground state.", "In a crystal of molecules, the gap in r²SCAN+rVV10 was typically 35 to 45% narrower than by G₀W₀ in our tests."], "caution": "Some of these results are doubtful; see the notes after them.", "structure": {"cell": {"a": 6.814, "b": 8.312, "c": 12.042, "alpha": 100.61, "beta": 94.32, "gamma": 103.01}, "sites": [["C", "2i", 0.0628, 0.2106, 0.0186], ["C", "2i", 0.0905, 0.4592, 0.1601], ["C", "2i", 0.0944, 0.0705, 0.3528], ["C", "2i", 0.1113, 0.5455, 0.874], ["C", "2i", 0.1157, 0.2427, 0.3871], ["C", "2i", 0.1776, 0.3349, 0.1065], ["C", "2i", 0.1878, 0.9882, 0.4225], ["C", "2i", 0.1988, 0.4054, 0.8207], ["C", "2i", 0.2217, 0.6766, 0.9595], ["C", "2i", 0.2343, 0.3311, 0.4885], ["C", "2i", 0.2608, 0.5169, 0.5235], ["C", "2i", 0.3258, 0.243, 0.555], ["H", "2i", 0.0011, 0, 0.275], ["H", "2i", 0.039, 0.31, 0.3361], ["H", "2i", 0.1243, 0.1151, 0.9689], ["H", "2i", 0.1757, 0.5616, 0.2278], ["H", "2i", 0.1749, 0.8534, 0.4039], ["H", "2i", 0.2245, 0.8948, 0.0721], ["H", "2i", 0.3325, 0.3332, 0.1312], ["H", "2i", 0.3541, 0.0092, 0.5772], ["H", "2i", 0.3798, 0.6914, 0.9889], ["H", "2i", 0.3711, 0.7077, 0.6466], ["H", "2i", 0.42, 0.3001, 0.6347], ["H", "2i", 0.4363, 0.3143, 0.8281], ["O", "2i", 0.0993, 0.2901, 0.7465], ["O", "2i", 0.2074, 0.6, 0.4587], ["O", "2i", 0.2693, 0.9875, 0.8455], ["O", "2i", 0.3494, 0.5792, 0.6287], ["O", "2i", 0.3861, 0.4181, 0.8642], ["O", "2i", 0.3885, 0.0555, 0.1474], ["O", "2i", 0.4077, 0.8992, 0.6706], ["O", "2i", 0.4602, 0.8186, 0.2191], ["N", "2i", 0.1317, 0.792, 0.0111], ["N", "2i", 0.2982, 0.076, 0.521], ["S", "2i", 0.4543, 0.0029, 0.7905]], "relaxed_in": "r²SCAN+rVV10", "starting_structure": "a measured one from the Crystallography Open Database"}, "values": {"sites": {"C1": {"Vzz_1e21_V_per_m2": -3.72, "asymmetry": 0.87}, "C2": {"Vzz_1e21_V_per_m2": 4.71, "asymmetry": 0.15}, "C3": {"Vzz_1e21_V_per_m2": 3.54, "asymmetry": 0.34}, "C4": {"Vzz_1e21_V_per_m2": 2.41, "asymmetry": 0.33}, "C5": {"Vzz_1e21_V_per_m2": 4.58, "asymmetry": 0.1}, "C6": {"Vzz_1e21_V_per_m2": 3.45, "asymmetry": 0.25}, "C7": {"Vzz_1e21_V_per_m2": -3.78, "asymmetry": 0.84}, "C8": {"Vzz_1e21_V_per_m2": 3.36, "asymmetry": 0.72}, "C9": {"Vzz_1e21_V_per_m2": -3.35, "asymmetry": 0.99}, "C10": {"Vzz_1e21_V_per_m2": 2.28, "asymmetry": 0.42}, "C11": {"Vzz_1e21_V_per_m2": 3.4, "asymmetry": 0.74}, "C12": {"Vzz_1e21_V_per_m2": -3.57, "asymmetry": 0.93}, "H1": {"Vzz_1e21_V_per_m2": 2.77, "asymmetry": 0.03, "isotope": "2H", "quadrupole_coupling_size_MHz": 0.191, "highest_NQR_line_MHz": 0.145}, "H2": {"Vzz_1e21_V_per_m2": 2.84, "asymmetry": 0.01, "isotope": "2H", "quadrupole_coupling_size_MHz": 0.196, "highest_NQR_line_MHz": 0.148}, "H3": {"Vzz_1e21_V_per_m2": 2.56, "asymmetry": 0.07, "isotope": "2H", "quadrupole_coupling_size_MHz": 0.177, "highest_NQR_line_MHz": 0.136}, "H4": {"Vzz_1e21_V_per_m2": 2.72, "asymmetry": 0.03, "isotope": "2H", "quadrupole_coupling_size_MHz": 0.188, "highest_NQR_line_MHz": 0.143}, "H5": {"Vzz_1e21_V_per_m2": 2.68, "asymmetry": 0.05, "isotope": "2H", "quadrupole_coupling_size_MHz": 0.185, "highest_NQR_line_MHz": 0.141}, "H6": {"Vzz_1e21_V_per_m2": 1.85, "asymmetry": 0.24, "isotope": "2H", "quadrupole_coupling_size_MHz": 0.128, "highest_NQR_line_MHz": 0.104}, "H7": {"Vzz_1e21_V_per_m2": 2.85, "asymmetry": 0.07, "isotope": "2H", "quadrupole_coupling_size_MHz": 0.197, "highest_NQR_line_MHz": 0.151}, "H8": {"Vzz_1e21_V_per_m2": 2.05, "asymmetry": 0.2, "isotope": "2H", "quadrupole_coupling_size_MHz": 0.142, "highest_NQR_line_MHz": 0.113}, "H9": {"Vzz_1e21_V_per_m2": 2.8, "asymmetry": 0.07, "isotope": "2H", "quadrupole_coupling_size_MHz": 0.194, "highest_NQR_line_MHz": 0.149}, "H10": {"Vzz_1e21_V_per_m2": 2.01, "asymmetry": 0.16, "isotope": "2H", "quadrupole_coupling_size_MHz": 0.139, "highest_NQR_line_MHz": 0.11}, "H11": {"Vzz_1e21_V_per_m2": 2.83, "asymmetry": 0.06, "isotope": "2H", "quadrupole_coupling_size_MHz": 0.196, "highest_NQR_line_MHz": 0.149}, "H12": {"Vzz_1e21_V_per_m2": 1.8, "asymmetry": 0.13, "isotope": "2H", "quadrupole_coupling_size_MHz": 0.125, "highest_NQR_line_MHz": 0.097}, "O1": {"Vzz_1e21_V_per_m2": -14.9, "asymmetry": 0.02, "isotope": "17O", "quadrupole_coupling_size_MHz": 9.21, "highest_NQR_line_MHz": 2.76}, "O2": {"Vzz_1e21_V_per_m2": -14.8, "asymmetry": 0.07, "isotope": "17O", "quadrupole_coupling_size_MHz": 9.15, "highest_NQR_line_MHz": 2.74}, "O3": {"Vzz_1e21_V_per_m2": 12.9, "asymmetry": 0.08, "isotope": "17O", "quadrupole_coupling_size_MHz": 8.0, "highest_NQR_line_MHz": 2.4}, "O4": {"Vzz_1e21_V_per_m2": 12.2, "asymmetry": 0.11, "isotope": "17O", "quadrupole_coupling_size_MHz": 7.53, "highest_NQR_line_MHz": 2.25}, "O5": {"Vzz_1e21_V_per_m2": 12.1, "asymmetry": 0.09, "isotope": "17O", "quadrupole_coupling_size_MHz": 7.5, "highest_NQR_line_MHz": 2.25}, "O6": {"Vzz_1e21_V_per_m2": 13.1, "asymmetry": 0.23, "isotope": "17O", "quadrupole_coupling_size_MHz": 8.13, "highest_NQR_line_MHz": 2.41}, "O7": {"Vzz_1e21_V_per_m2": 13.7, "asymmetry": 0.36, "isotope": "17O", "quadrupole_coupling_size_MHz": 8.45, "highest_NQR_line_MHz": 2.48}, "O8": {"Vzz_1e21_V_per_m2": 13.6, "asymmetry": 0.1, "isotope": "17O", "quadrupole_coupling_size_MHz": 8.41, "highest_NQR_line_MHz": 2.52}, "N1": {"Vzz_1e21_V_per_m2": -2.22, "asymmetry": 0.97, "Vzz_axis": "towards a neighbouring H", "isotope": "14N", "quadrupole_coupling_size_MHz": 1.1, "highest_NQR_line_MHz": 1.09}, "N2": {"Vzz_1e21_V_per_m2": 2.12, "asymmetry": 0.61, "Vzz_axis": "at 88° to the line to its nearest atom, an H", "isotope": "14N", "quadrupole_coupling_size_MHz": 1.05, "highest_NQR_line_MHz": 0.949}, "S": {"Vzz_1e21_V_per_m2": -2.06, "asymmetry": 0.68, "isotope": "33S", "quadrupole_coupling_size_MHz": 3.46, "highest_NQR_line_MHz": 1.86}}}, "ground_state": {"method": "r²SCAN+rVV10", "program": "dft", "energy_above_hull_meV_per_atom": 184, "magnetic_order": "none"}, "notes_on_the_results": {"notes": ["By Löwdin's projections, N1's p orbital along the axis of Vzz holds 1.37 electrons, and the two across it 1.26 each on average; N2's p orbital along the axis of Vzz holds 1.19 electrons, and the two across it 1.36 each on average. These counts move charge from anions to cations, so they compare only between sites with like neighbours, and to about 0.03 electron. In our tests an imbalance of under 0.2 electron followed the gradient poorly.", "Where the asymmetry is near 1, Vzz's sign and axis say little.", "The remaining notes are on the crystal's structure and ground state.", "Its volume ends 6% smaller than in the measured structure from which it began. The calculation leaves out thermal and zero-point expansion."]}, "run_times": {"this_property": ["r²SCAN+rVV10 single point with electric field gradients (70 atoms, 72 k-points): 46 s on 16 vCPUs (Intel Xeon).", "r²SCAN+rVV10 single point (70 atoms, 72 k-points): 59 s on 16 vCPUs (AMD EPYC).", "Together these used 28 vCPU-minutes."]}}